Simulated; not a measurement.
{"formula": "HfTi3As4", "space_group": "P3m1", "property": "electric field gradients and quadrupole couplings", "method": {"name": "r²SCAN", "program": "dft", "known_error": "In our tests on 74 crystals, 83 quadrupole couplings of various elements lay typically 10% from the measured ones, and within 25% four times in five, though small ones can be far off."}, "notes": ["The gradients are for atoms at rest. Vzz is the tensor's principal value of largest size. A coupling is the size of eQVzz/h, for the isotope's tabulated quadrupole moment Q (Stone, IAEA, INDC(NDS)-0833, 2021). A site's number counts its element's sites in the structure's order.", "Spin–orbit coupling is left out, which can move the gradients at and beside Hf. In our tests it moved some heavy elements' by next to nothing, and Bi's in Bi₂Se₃ by over half."], "caution": "Some of these results are doubtful; see the notes after them.", "structure": {"cell": {"a": 3.685, "c": 12.187}, "sites": [["Hf", "1a", 0, 0, 0], ["Ti", "1a", 0, 0, 0.2703], ["Ti", "1b", "1/3", "2/3", 0.4983], ["Ti", "1b", "1/3", "2/3", 0.7582], ["As", "1a", 0, 0, 0.6281], ["As", "1b", "1/3", "2/3", 0.14], ["As", "1c", "2/3", "1/3", 0.3843], ["As", "1c", "2/3", "1/3", 0.8712]], "relaxed_in": "r²SCAN", "starting_structure": "a calculated one from the Open Quantum Materials Database"}, "values": {"sites": {"Hf": {"Vzz_1e21_V_per_m2": -7.14, "asymmetry": 0.0, "isotope": "177Hf", "quadrupole_coupling_size_MHz": 582, "highest_NQR_line_MHz": 125}, "Ti1": {"Vzz_1e21_V_per_m2": -1.79, "asymmetry": 0.0, "isotope": "49Ti", "quadrupole_coupling_size_MHz": 10.7, "highest_NQR_line_MHz": 2.29}, "Ti2": {"Vzz_1e21_V_per_m2": -1.8, "asymmetry": 0.0, "isotope": "49Ti", "quadrupole_coupling_size_MHz": 10.7, "highest_NQR_line_MHz": 2.3}, "Ti3": {"Vzz_1e21_V_per_m2": -1.92, "asymmetry": 0.0, "isotope": "49Ti", "quadrupole_coupling_size_MHz": 11.5, "highest_NQR_line_MHz": 2.46}, "As1": {"Vzz_1e21_V_per_m2": -1.43, "asymmetry": 0.0, "Vzz_axis": "along c", "isotope": "75As", "quadrupole_coupling_size_MHz": 10.7, "highest_NQR_line_MHz": 5.37}, "As2": {"Vzz_1e21_V_per_m2": -0.54, "asymmetry": 0.0, "Vzz_axis": "along c", "isotope": "75As", "quadrupole_coupling_size_MHz": 4.03, "highest_NQR_line_MHz": 2.01}, "As3": {"Vzz_1e21_V_per_m2": 2.68, "asymmetry": 0.0, "Vzz_axis": "along c", "isotope": "75As", "quadrupole_coupling_size_MHz": 20.2, "highest_NQR_line_MHz": 10.1}, "As4": {"Vzz_1e21_V_per_m2": 2.8, "asymmetry": 0.0, "Vzz_axis": "along c", "isotope": "75As", "quadrupole_coupling_size_MHz": 21.0, "highest_NQR_line_MHz": 10.5}}}, "ground_state": {"method": "r²SCAN", "program": "dft", "energy_above_hull_meV_per_atom": 2, "magnetic_order": "none"}, "notes_on_the_results": {"notes": ["By Löwdin's projections, As1's p orbital along the axis of Vzz holds 1.33 electrons, and the two across it 1.29 each on average; As3's p orbital along the axis of Vzz holds 1.31 electrons, and the two across it 1.33 each on average; As4's p orbital along the axis of Vzz holds 1.29 electrons, and the two across it 1.31 each on average. These counts move charge from anions to cations, so they compare only between sites with like neighbours, and to about 0.03 electron. In our tests an imbalance of under 0.2 electron followed the gradient poorly.", "At Hf, Ti1, Ti2 and Ti3, a coarser mesh of k-points may change the gradient by up to a quarter, or by 0.04 × 10²¹ V/m² where it is small."]}, "run_times": {"this_property": ["r²SCAN single point with electric field gradients, 2 runs (8 atoms): 22 s (1,734 k-points) and 31 s (3,388 k-points) on 16 vCPUs (AMD EPYC).", "r²SCAN single point (8 atoms, 784 k-points): 47 s on 4 vCPUs (AMD EPYC).", "Together these used 17 vCPU-minutes."]}}